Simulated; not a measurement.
{"formula": "Y2IrPd3In2", "space_group": "P3m1", "property": "orbital make-up of the electronic states", "method": {"name": "r²SCAN, with Löwdin's projections of the states", "program": "our DFT code", "known_error": "In our tests on 61 crystals, our DFT code and VASP agreed within 0.05 eV on a centre and 1 point on a share nine times in ten, but another choice of orbitals often changes a share by 10 to 60% of itself, and typically moves a centre by 0.1 eV, or by 0.3 for an early metal's d and 0.7 for a metal's p."}, "notes": ["Our DFT code projects the states on free atoms' orbitals, made orthogonal by Löwdin's method, and our own script averages over energy, so counts and shares are approximate.", "A shell's centre is the mean energy of the middle 80% of its filled states, over all its element's atoms, and its marks are the means around their 10% and 90% points. Its count includes its share of the bonds, so a formally empty shell has one too.", "Energies are from the Fermi level, and states are counted down to −12 eV, or −17 for Y 4d, In 5s and In 5p. A shell may have gaps between its marks, so its centre is a mean and needn't be a level. Weight in a distant band can pull a mark far out, and the centre too.", "Densities of states are of both spins, and are converged to about 5%, except beside narrow peaks and in dips. Those at the Fermi level are averaged over about 0.1 eV, so beside a steep edge they take in its tail.", "The rest of the states lies in shells that aren't named, such as most elements' outer s, or in no orbital, as between the atoms. Most metals' empty p shells aren't projected on, so their neighbours' counts and shares take in part of that weight.", "The d shell of Y is wide enough to take in part of the neighbours' states, so its weight in the filled states and at the Fermi level can be too high.", "These states are calculated without spin–orbit coupling, which would split In 5p and Ir 5d."], "structure": {"cell": {"a": 4.554, "c": 8.927}, "sites": [["Y", "1a", 0, 0, 0], ["Y", "1b", "1/3", "2/3", 0.4863], ["Ir", "1a", 0, 0, 0.3308], ["Pd", "1a", 0, 0, 0.6585], ["Pd", "1b", "1/3", "2/3", 0.1526], ["Pd", "1b", "1/3", "2/3", 0.829], ["In", "1c", "2/3", "1/3", 0.254], ["In", "1c", "2/3", "1/3", 0.7457]], "relaxed_in": "r²SCAN", "starting_structure": "a calculated one from the Open Quantum Materials Database"}, "values": {"filled_shells": {"Y 4d": {"electrons_per_atom": 1.9, "centre_eV": -2.51, "lower_mark_eV": -5.5, "upper_mark_eV": -0.4}, "Ir 5d": {"electrons_per_atom": 8.2, "centre_eV": -2.2, "lower_mark_eV": -4.0, "upper_mark_eV": -1.0}, "Pd 4d": {"electrons_per_atom": 9.3, "centre_eV": -3.17, "lower_mark_eV": -4.3, "upper_mark_eV": -1.8}, "In 5s": {"electrons_per_atom": 1.2, "centre_eV": -6.11, "lower_mark_eV": -7.6, "upper_mark_eV": -1.5}, "In 5p": {"electrons_per_atom": 2.1, "centre_eV": -3.04, "lower_mark_eV": -5.1, "upper_mark_eV": -0.5}}, "states_at_the_fermi_level_per_eV_per_atom": 0.53, "mean_states_per_eV_per_atom_in_ranges_from_the_fermi_level": {"−1.5 to 0 eV": 0.66, "−0.3 to 0 eV": 0.45, "0 to 0.3 eV": 0.59, "0 to 1.5 eV": 0.47}, "shares_at_the_fermi_level_percent": {"Y 4d": 32, "In 5p": 29, "Pd 4d": 12, "Ir 5d": 11, "In 5s": 3, "the rest": 14}, "states_at_the_fermi_level_per_eV_per_atom_of_its_element": {"Y 4d": 0.68, "Ir 5d": 0.46, "Pd 4d": 0.16, "In 5s": 0.055, "In 5p": 0.61}}, "ground_state": {"method": "r²SCAN", "program": "our DFT code", "energy_above_hull_meV_per_atom": 47, "magnetic_order": "none"}, "notes_on_the_results": {"notes": ["Within 1.5 eV of the Fermi level the density of states, per eV and atom and averaged over about 0.1 eV, is highest (1.28) at −1.40 eV. Within 1.5 eV of the Fermi level it is lowest (0.35) at +0.90 eV."]}, "run_times": {"this_property": ["Our DFT code, r²SCAN single point with density of states (8 atoms, 324 k-points, 2,312-point k-mesh for the density of states): 30 s on 16 vCPUs (AMD EPYC)."]}}